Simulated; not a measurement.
{"formula": "KBr", "space_group": "Fm-3m", "property": "sound speeds, the Debye temperature, and rough estimates of the thermal conductivity", "method": {"name": "Christoffel's equation for sound, starting from the crystal as relaxed in optB86b-vdW", "program": "VASP 6.6.1", "run_in": "optB86b-vdW", "by_quantity": ["Debye temperature, longitudinal speed of sound, transverse speed of sound: optB86b-vdW, from the elastic constants"], "in_general": "The elastic constants, from strained cells in the ground state's own method, give the speeds and the Debye temperature. Cahill's model gives the conductivity of a glass, and Slack's formula a rough one for the crystal, with no scattering calculated and the anharmonicity guessed from Poisson's ratio. In our test on 51 measured crystals, with r²SCAN's elastic constants, Slack's was typically off by a factor of 2.6, either way. The ground state's own program gives the stresses. Our own scripts fit the elastic constants to them, and apply the published formulas."}, "values": {"longitudinal_sound_speed_of_a_polycrystal_in_km/s": 3.16, "shear_sound_speed_of_a_polycrystal_in_km/s": 1.76, "Debye_mean_of_the_sound_speeds_in_km/s": 1.86, "highest_sound_speed_in_any_direction_in_km/s": 3.87, "lowest_sound_speed_in_any_direction_in_km/s": 1.31, "acoustic_impedance_of_a_polycrystal_in_MRayl": 8.9, "Debye_temperature_from_the_elastic_constants_in_K": 169, "least_lattice_thermal_conductivity_at_300_K_by_Cahill's_model_in_W/(m_K)": 0.34, "lattice_thermal_conductivity_at_300_K_by_Slack's_formula_in_W/(m_K)": 2.3}, "structure": {"cell": {"a": 6.56}, "sites": [["K", "4a", 0, 0, 0], ["Br", "4b", 0.5, 0.5, 0.5]], "relaxed_in": "optB86b-vdW", "starting_structure": "a measured one from the Crystallography Open Database"}, "notes_on_the_results": {"notes": ["Sound, from the elastic constants by VASP's optB86b-vdW: in a polycrystal 3.16 km/s lengthwise and 1.76 in shear, from a bulk modulus of 16.4 GPa, a shear modulus of 8.7 GPa and a density of 2.80 g/cm³. Its acoustic impedance is 8.9 MRayl.", "The three waves' speeds in km/s are 3.87, 1.31 and 1.31 along a. Over all directions they range from 1.31 to 3.87.", "Debye temperature: 169 K, from a mean speed of 1.86 km/s, which is over the single crystal's directions and weights the slowest waves most.", "Cahill's model gives 0.34 W/(m K) at 300 K for the conductivity that its lattice would have as a glass, which is roughly the least that it could have.", "Slack's formula gives 2.3 W/(m K) at 300 K, for 2 atoms in the primitive cell and a Grüneisen parameter of 1.63, which is only guessed from Poisson's ratio, 0.28. No scattering of phonons was calculated."]}, "run_times": {"this_calculation": ["The learned potential PET-OMat, finite-difference Hessian to precondition DFT's relaxation, 2 runs (2 atoms): 1 s each on 4 vCPUs (AMD EPYC).", "VASP, optB86b-vdW relaxation in a fixed cell for the elastic constants, 2 runs (2 atoms, 7×7×7 k-mesh, 1 step): 15 to 16 s each on 16 vCPUs (AMD EPYC).", "Together these used 8.4 vCPU-minutes."]}}